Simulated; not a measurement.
{"title": "HF splitting its H–F bond, from starts over Al and O, on amorphous Al₂O₃ with 7.2 OH per nm²", "sort": "an etchant's dissociation", "process": "chemical etching, by neutral molecules or atoms in a vacuum, with no ions, light or solvent", "equation": "the surface + HF(g) → F (on 1 Al) + H (on 1 O)", "notation": "A star marks an atom that is bound to the rest of the solid, a dot a dangling bond, and (g) one molecule or atom in the gas.", "surface": "amorphous Al₂O₃ with 7.2 OH per nm².", "molecules": ["HF, hydrogen fluoride"], "series": [{"series": "A molecule parts over two of the surface's atoms (the proton's relay: none; the surface: amorphous Al₂O₃ with 7.2 OH per nm²; the atoms to which its halves are drawn: Al and O)", "what_changes": "the etchant", "here": "HF"}, {"series": "A molecule parts over two of the surface's atoms (the etchant: HF; the proton's relay: none; the atoms to which its halves are drawn: a cation and O)", "what_changes": "the surface and its site", "here": "amorphous Al₂O₃ with 7.2 OH per nm²; Al and O"}], "method": {"slab": "The slab was cut from a glass that the learned potential PET-MAD-S 1.6 quenched from the melt, and that r²SCAN+rVV10 relaxed to zero stress. Its lower part is held, and carries three split water molecules. That potential placed the water, and annealed the slab, and r²SCAN+rVV10 then chose among several forms. For this record DFT relaxed all but the 52 held atoms of the slab's 111 (Al₃₆H₁₄O₆₁), in a periodic cell of 10.36 by 10.70 Å at 90° (1.11 nm²) that is 25 Å high.", "dft": "Plane-wave PAW DFT in our DFT code, with a cutoff of 570 eV (around which the plane waves fade out), the Γ point alone, Gaussian smearing of 0.01 eV and a dipole correction. Each gas is one molecule in a box, at the same cutoff. Structures were converged on r²SCAN+rVV10's own forces, to 0.03 eV/Å unless a doubt says otherwise, by our optimiser, in which a learned potential only chooses the next point. Each energy is then a single point with a search for lower electronic states, magnetic ones included. The values in HSE06-D3(BJ), rev-vdW-DF2, RPBE and ωB97M-V are such single points on r²SCAN+rVV10's structures, and not those methods' own minima or saddles. RPBE has no dispersion term, so can put a state that dispersion binds, as it does a large adsorbed molecule, far too high. VASP 6.6.1 repeated r²SCAN+rVV10's single points, with its own PAW datasets and a cutoff of 600 eV.", "search": "Paths were searched with the potential PET-MAD (PET-MAD-S 1.6, learned from r²SCAN without spin), with D3(BJ) added. From 16 choices of reacting atoms it relaxed 179 poses with the bonds half made, tried to climb from 27 of them to saddles, and drove the bonds from 16 other starts, and found 32 paths, repeats included. The choices were of these sorts: over two bonded atoms; over two atoms that aren't bonded. One of the lowest paths was then tried in DFT. A lower path, or another reaction altogether, may exist. Any barrier between the gas and the path's start wasn't searched for in DFT. Beside those counts, a second search from 40 new starts, with another learned potential, offered DFT two further paths.", "zero_point_terms": "They are harmonic, from the vibrations of 14 atoms at and around the reacting bonds, with all the others held.", "warnings": "The optimiser's points go through the program's interface for dynamics, which can warn of a trajectory's energy whenever the search jumps to an unrelated structure. A real change of electronic state at a given structure shows against its single point, and is then listed as a doubt."}, "known_errors": ["This sort of step hasn't been checked against measurements. Where 17 saddles from the same search were set against experiments, mostly for small molecules on silicon and metals, r²SCAN+rVV10's energy from the gas was off by 0.38 eV on average (70% of their mean size), and too low in 16.", "In a random 44 steps with a whole barrier, a harder search from another seed moved that by a mean 0.04 eV (3%), and lowered no highest saddle by over 0.05 eV, but in two it found only a barrier 0.3 or 0.5 eV (5 or 48%) higher. Of eight with a partial or stray path, it lowered one by 1.05 eV (75% of those barriers' mean). Of 11 with no barrier, it gave a saddle in one. ", "Energies are electronic ones, extrapolated to no smearing, with no zero-point, thermal or entropy terms and no spin–orbit coupling. They hold for this slab and coverage, and the slab's size wasn't varied for this case."], "doubts": ["This is one patch of 1.1 nm² of one glass, whose sites differ from each other and from other patches'.", "Some of these results are doubtful; see the notes after them."], "reacting_bonds": {"mechanism_searched": "The molecule's F is drawn towards Al, but may end elsewhere. Its H is drawn towards O, but may end elsewhere.", "site_and_mechanism": "over two bonded atoms", "bonds_to_break": ["F112–H113"], "pairs_that_the_search_drew_together": ["Al89–F112", "O81–H113"]}, "outcome": "No barrier was found along this path. DFT followed it downhill to the reacted state. It starts 0.14 eV below the reactants apart, with the gas's nearest atom 3.3 Å from one of the surface's. The gas can also stay whole, as the adsorbed complex, and the barrier from that is unknown.", "values": [{"quantity": "barrier from the path's start to its end", "definition": "No saddle was found, in r²SCAN+rVV10. The other methods didn't test that.", "eV": {"r²SCAN+rVV10": 0.0}}, {"quantity": "adsorption energy", "definition": "The energy of the adsorbed complex less that of the reactants apart. It's negative where the gas binds, before it reacts. Only places near the reacting sites were searched.", "eV": {"r²SCAN+rVV10": -0.99, "HSE06-D3(BJ)": -0.95, "rev-vdW-DF2": -0.9, "RPBE": -0.62, "ωB97M-V": -0.9, "r²SCAN+rVV10 in VASP": -1.0}, "agreement": "The slab's 4 methods with dispersion agree on the sign, and span 0.09 eV, or 9% of r²SCAN+rVV10's value. RPBE, without dispersion, has the same sign as r²SCAN+rVV10.", "zero_point_term_to_add_eV": {"r²SCAN+rVV10": 0.08}}, {"quantity": "reaction energy", "definition": "The energy of the path's end less that of the reactants apart. It's negative where the step releases energy. The product is the minimum in which this path ends, and may not be the lowest.", "eV": {"r²SCAN+rVV10": -1.06, "HSE06-D3(BJ)": -0.94, "rev-vdW-DF2": -0.93, "RPBE": -0.6, "ωB97M-V": -1.01, "r²SCAN+rVV10 in VASP": -1.05}, "agreement": "The slab's 4 methods with dispersion agree on the sign, and span 0.13 eV, or 12% of r²SCAN+rVV10's value. RPBE, without dispersion, has the same sign as r²SCAN+rVV10.", "zero_point_term_to_add_eV": {"r²SCAN+rVV10": 0.11}}, {"quantity": "reaction energy to the lowest product found", "definition": "The energy of the same bond's splitting, to the lowest product of a separate search over sites and conformers, which a learned potential proposed and DFT relaxed. No path to that product was calculated. This case's series take this value. Its route or site: over two bonded atoms. In it Al89 is bonded to F112, O71, O81, O78 and O90; O90 is bonded to H113, Al75, Al54 and Al89; F112 is bonded to Al89; H113 is bonded to O90.", "eV": {"r²SCAN+rVV10": -1.33, "HSE06-D3(BJ)": -1.16, "rev-vdW-DF2": -1.24, "RPBE": -0.96, "ωB97M-V": -1.29, "r²SCAN+rVV10 in VASP": -1.32}, "agreement": "The slab's 4 methods with dispersion agree on the sign, and span 0.17 eV, or 13% of r²SCAN+rVV10's value. RPBE, without dispersion, has the same sign as r²SCAN+rVV10."}], "notes": ["DFT's first path had no barrier, and ended on the surface, before anything left, at -1.06 eV from the reactants apart in r²SCAN+rVV10. It then tried the proposed paths whose products the potential put lower. That gave a path whose saddles and end reach -0.50 eV, and whose end, which may be no minimum or may have reacted further, lies at -1.32 eV. It was less sound or not clearly better, so this record gives the first. The first's end lies at -1.06 eV."], "states": {"about": "All of these are r²SCAN+rVV10's, unless a key names another method. An atom's number is its place in the cell, and a bonded neighbour is any atom within about 1.3 times the sum of the covalent radii, which at a saddle can be a mere contact. Energies count from the surface before the step, with any arriving gas far away. Stiff vibrations are the harmonic ones above 1300 cm⁻¹, of the atoms around the reacting bonds alone. A slab's gap and edges are those of the whole thin slab at its k-points, surface states and underside included, so they aren't the material's own. Where a molecule has no bound empty level, its LUMO is a state of its box. The dipole is the whole cell's, and is positive where its positive end is on top.", "in_order": [{"state": "the surface before the step", "is": "a minimum", "stiff_vibrations_per_cm": [1417, 2182, 3462], "bonded_neighbours_Å": {"O81": "Al62 1.79, Al65 1.80, Al89 1.85", "Al89": "O90 1.82, O81 1.85, O71 1.85, O56 1.88, O78 1.93"}, "bader_charges_e": {"O81": -1.72, "Al89": 2.59}, "gap_eV": {"r²SCAN+rVV10": 4.59, "HSE06-D3(BJ)": 5.68}, "band_edges_from_the_vacuum_eV": {"r²SCAN+rVV10": {"highest_filled": -6.72, "lowest_empty": -2.14}, "HSE06-D3(BJ)": {"highest_filled": -7.6, "lowest_empty": -1.92}}, "dipole_e_Å": -0.24}, {"state": "the arriving gas", "is": "a molecule of HF", "lengths_Å": {"F112–H113": 0.92}, "stiff_vibrations_per_cm": [4095], "bonded_neighbours_Å": {"F112": "H113 0.92", "H113": "F112 0.92"}, "bader_charges_e": {"F112": -0.72, "H113": 0.72}, "homo_lumo_gap_eV": {"r²SCAN+rVV10": 9.73, "HSE06-D3(BJ)": 10.74}}, {"state": "the adsorbed complex", "is": "a minimum off the path, the lowest that was found with the gas whole, which may lie at another site", "energy_eV": -0.99, "lengths_Å": {"F112–H113": 0.99, "H113–O106": 1.45, "F112–H104": 1.87}, "stiff_vibrations_per_cm": [1374, 2632, 2657, 3343], "bonded_neighbours_Å": {"H104": "O103 0.97", "O106": "H107 0.96, Al75 1.76", "F112": "H113 0.99", "H113": "F112 0.99"}, "bader_charges_e": {"H104": 0.62, "O106": -1.41, "F112": -0.8, "H113": 0.73, "sum over the atoms from the gas": -0.07}, "gap_eV": {"r²SCAN+rVV10": 4.57, "HSE06-D3(BJ)": 5.69}, "dipole_e_Å": -0.43, "other_bonds_since_the_reactants": "O69–H108 formed, and O79–H108 parted"}, {"state": "the path's start", "is": "no minimum, but the point from which DFT's free relaxation began, as the potential's search placed it", "energy_eV": -0.14, "lengths_Å": {"F112–H113": 0.92, "Al89–F112": 3.42, "O81–H113": 3.3}}, {"state": "the path's end", "is": "a minimum", "energy_eV": -1.06, "lengths_Å": {"F112–H113": 1.82, "Al89–F112": 1.71, "O81–H113": 0.98}, "stiff_vibrations_per_cm": [1378, 2459, 3273, 3572], "bonded_neighbours_Å": {"O81": "H113 0.98, Al65 1.82, Al62 1.83", "Al89": "F112 1.71, O71 1.79, O90 1.81, O78 1.92, O56 2.24", "F112": "Al89 1.71", "H113": "O81 0.98"}, "bader_charges_e": {"O81": -1.55, "Al89": 2.6, "F112": -0.88, "H113": 0.66, "sum over the atoms from the gas": -0.22}, "gap_eV": {"r²SCAN+rVV10": 4.57, "HSE06-D3(BJ)": 5.68}, "dipole_e_Å": -0.41, "other_bonds_since_the_reactants": "O81–Al89 parted"}]}, "structures": {"about": "Positions in Å of the reacting groups and the atoms that hold them, with the vacuum along +z. The minima and saddles are r²SCAN+rVV10's. The slab is periodic in its plane, so two bonded atoms may be printed a cell apart.", "the path's start": "O56 8.61 5.92 13.52; Al62 6.01 3.34 13.79; Al65 5.13 6.14 14.33; O71 8.86 6.73 15.95; O78 6.49 7.14 14.82; O81 6.04 4.71 14.93; Al89 7.64 5.62 15.12; O90 8.66 4.13 15.35; F112 6.77 4.87 18.34; H113 5.86 4.84 18.22", "the path's end": "O56 8.65 6.00 13.53; Al62 5.96 3.23 13.67; Al65 5.13 6.16 14.32; O71 9.04 6.91 16.00; O78 6.54 7.06 14.83; O81 5.74 4.55 14.91; Al89 7.74 5.76 15.57; O90 8.62 4.18 15.35; F112 6.83 5.42 16.97; H113 5.79 4.40 15.87"}, "notes_on_the_results": {"doubts": ["By the adsorbed complex, O79–H108 parted too. The search didn't ask for that, and the energies include it."]}, "run_times": ["search for the step's paths with the learned potential PET-MAD and D3(BJ) (113 atoms): 3,024 s on 16 vCPUs (Intel Xeon).", "starts for a second search with the learned potential PET-MAD and D3(BJ) (113 atoms): 394 s on 8 vCPUs (AMD EPYC).", "searches for saddles and their ends with a learned potential, and not DFT (113 atoms): 84 s on one shared H100.", "single points on a second search's paths with the learned potential PET-MAD and D3(BJ) (113 atoms): 191 s on 4 vCPUs (AMD EPYC).", "r²SCAN+rVV10 relaxation in our DFT code, with the learned potential PET-MAD choosing the steps, 7 runs (111 to 113 atoms): 30 to 101 s each on 16 vCPUs (AMD EPYC, Intel Xeon).", "r²SCAN+rVV10 single point in our DFT code, with a search for lower electronic states, 12 runs (111 to 113 atoms): 33 to 131 s each on 16 vCPUs (AMD EPYC, Intel Xeon, Intel Xeon 6975P-C).", "r²SCAN+rVV10 relaxation of a molecule in our DFT code, with the learned potential PET-MAD choosing the steps (2 atoms): 11 s on 8 vCPUs (AMD EPYC).", "r²SCAN+rVV10 single point of a molecule in our DFT code, with a search for lower electronic states (2 atoms): 17 s on 8 vCPUs (AMD EPYC).", "r²SCAN+rVV10 search for saddles and their ends in our DFT code, with the learned potential PET-MAD choosing the steps, 2 runs (113 atoms): 161 to 788 s each on 16 vCPUs (AMD EPYC, AMD EPYC 9755).", "search for the lowest product with the learned potential PET-MAD and D3(BJ) (113 atoms): 565 s on 16 vCPUs (AMD EPYC).", "rev-vdW-DF2 single point in our DFT code, with a search for lower electronic states, 2 runs (111 to 113 atoms): 35 to 76 s each on 16 vCPUs (AMD EPYC, Intel Xeon).", "RPBE single point in our DFT code, with a search for lower electronic states, 2 runs (111 to 113 atoms): 26 to 27 s each on 16 vCPUs (AMD EPYC).", "HSE06-D3(BJ) single point in our DFT code, with a search for lower electronic states (113 atoms): 275 s on 16 vCPUs (Intel Xeon).", "ωB97M-V single point in our DFT code, with a search for lower electronic states (113 atoms): 506 s on 16 vCPUs (Intel Xeon).", "rev-vdW-DF2 single point of a molecule in our DFT code, with a search for lower electronic states (2 atoms): 9 s on 8 vCPUs (AMD EPYC).", "RPBE single point of a molecule in our DFT code, with a search for lower electronic states (2 atoms): 6 s on 8 vCPUs (AMD EPYC).", "HSE06-D3(BJ) single point of a molecule in our DFT code, with a search for lower electronic states (2 atoms): 12 s on 8 vCPUs (AMD EPYC).", "ωB97M-V single point of a molecule in our DFT code, with a search for lower electronic states (2 atoms): 30 s on 8 vCPUs (AMD EPYC).", "HSE06-D3(BJ) single point in our DFT code, with a search for lower electronic states (111 atoms): 11 s on one H200.", "ωB97M-V single point in our DFT code, with a search for lower electronic states (111 atoms): 18 s on one H200.", "rev-vdW-DF2 single points on 2 structures in our DFT code, with a search for lower electronic states (113 atoms): 143 s on 16 vCPUs (AMD EPYC 9755).", "RPBE single points on 2 structures in our DFT code, with a search for lower electronic states (113 atoms): 93 s on 16 vCPUs (Intel Xeon).", "HSE06-D3(BJ) single points on 2 structures in our DFT code, with a search for lower electronic states (113 atoms): 378 s on 16 vCPUs (Intel Xeon).", "ωB97M-V single points on 2 structures in our DFT code, with a search for lower electronic states (113 atoms): 936 s on 16 vCPUs (Intel Xeon).", "r²SCAN+rVV10 force constants by finite differences in our DFT code, 7 runs (111 to 113 atoms): 338 to 1,543 s each on 16 vCPUs (AMD EPYC, AMD EPYC 9755, Intel Xeon 6975P-C, Intel Xeon Platinum 8488C).", "r²SCAN+rVV10 force constants by finite differences in our DFT code (2 atoms): 25 s on 8 vCPUs (AMD EPYC).", "rev-vdW-DF2 single points on 3 structures in our DFT code, with a search for lower electronic states (113 atoms): 188 s on 16 vCPUs (AMD EPYC 9755).", "RPBE single points on 3 structures in our DFT code, with a search for lower electronic states (113 atoms): 561 s on 16 vCPUs (Intel Xeon).", "HSE06-D3(BJ) single points on 3 structures in our DFT code, with a search for lower electronic states (113 atoms): 470 s on 16 vCPUs (AMD EPYC).", "ωB97M-V single points on 3 structures in our DFT code, with a search for lower electronic states (113 atoms): 1,060 s on 16 vCPUs (AMD EPYC)."]}